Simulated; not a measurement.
{"formula": "CsAlAs2O7", "space_group": "P-1", "property": "refractive index and optical absorption", "method": {"name": "r²SCAN by independent particles, moved to HSE06's gap, without excitons, local fields, phonons or spin–orbit coupling", "program": "dft", "known_error": "In our tests on 54 crystals with direct gaps over 1.2 eV, it missed the refractive index measured below the gap by 3% on average, while Abbe numbers were about a quarter too high, and absorption near the edge was often only half the measured."}, "notes": ["The remaining notes are on the crystal's structure and ground state.", "The gap in r²SCAN is typically 20 to 30% too narrow, by our tests."], "structure": {"cell": {"a": 6.333, "b": 6.413, "c": 8.464, "alpha": 97.22, "beta": 102.34, "gamma": 102.35}, "sites": [["Cs", "1a", 0, 0, 0], ["Cs", "1b", 0, 0, 0.5], ["Al", "2i", 0.3716, 0.6758, 0.2343], ["As", "2i", 0.1852, 0.4792, 0.8198], ["As", "2i", 0.4954, 0.2349, 0.3365], ["O", "2i", 0.0794, 0.6569, 0.2623], ["O", "2i", 0.2302, 0.6595, 0.6802], ["O", "2i", 0.2398, 0.6338, 0.0025], ["O", "2i", 0.3336, 0.3737, 0.2337], ["O", "2i", 0.3389, 0.2996, 0.8028], ["O", "2i", 0.4142, 0.9799, 0.237], ["O", "2i", 0.4974, 0.2588, 0.5337]], "relaxed_in": "r²SCAN", "starting_structure": "a guess, made by putting other elements into another crystal's structure, and relaxing or resizing it with learned potentials"}, "values": {"refractive_index_at_long_wavelengths": 1.69, "electronic_permittivity": 2.86, "refractive_index_at_589_nm": 1.71, "refractive_index_at_589_nm_by_polarisation": {"at 38° from b": 1.7, "at 3° from a": 1.7, "at 47° from c": 1.73}, "birefringence_at_long_wavelengths": 0.03, "birefringence_at_589_nm": 0.031, "abbe_number": 56, "onset_of_direct_absorption_at_1_per_μm_eV": 5.96, "onset_above_band_gap_eV": 0.53, "onset_of_direct_absorption_at_10_per_μm_eV": 6.62, "direct_absorption_at_589_nm_per_μm": 0, "efficiency_of_an_ideal_solar_cell_0.5_μm_thick_by_direct_absorption_percent": 0.0}, "ground_state": {"method": "r²SCAN", "program": "dft", "energy_above_hull_meV_per_atom": 0, "magnetic_order": "none"}, "notes_on_the_results": {"notes": ["Every transition is moved up by 1.23 eV, which makes the least direct gap 5.51 eV, as in HSE06. The band gap in HSE06 is 5.43 eV, and without phonons nothing is absorbed between the two.", "The transition across r²SCAN's least direct gap, at Γ, is forbidden or nearly so: its Kane energy 2|p|²/m is under 0.01 eV. The first transition at that point whose mean Kane energy is 1 eV or more lies 0.74 eV higher.", "Direct absorption that is under 1 per μm, but can still matter in a thick piece, begins at the least direct gap of 5.51 eV.", "Some polarisation reaches 1 per μm at 5.90 eV, and at 6.13 eV all of them do, a spread of 0.23 eV. The first polarisation lies at 18° from b and the last at 7° from c, 83° apart.", "Up to 13 eV, the mean ε₂, smoothed by 0.1 eV, has a peak of 2.1 at 8.1 eV.", "The onsets share the error of HSE06's gap. In our tests on crystals other than halides to which it gave 4 to 6 eV, HSE06 missed 14 measured band gaps by 0.4 eV on average, nearly always too narrow, and 28 edges of absorption by as much, either way."]}, "run_times": {"this_property": ["HSE06 single point with band energies (22 atoms, 18 k-points, bands at 7 k-points): 28 s on 16 vCPUs (Intel Xeon).", "r²SCAN single point with independent-particle optics (22 atoms, 64 k-points, 153 bands, k·p interpolation between the k-points): 20 s on 16 vCPUs (AMD EPYC).", "r²SCAN single point with independent-particle optics (22 atoms, 64 k-points, 1 k-point for the optics, 39 empty bands): 23 s on 16 vCPUs (Intel Xeon).", "Together these used 19 vCPU-minutes."]}}